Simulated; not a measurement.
{"formula": "MgRhGe4", "space_group": "I4/mcm", "property": "plasma frequency and Fermi velocity", "method": {"name": "r²SCAN", "program": "The DFT code and BoltzTraP2 26.3.1", "known_error": "In our tests on 28 metals, its plasma frequencies missed the measured ones by 13% in the median and were mostly too high, most of all in the magnets Fe and FeSn, at 1.7 and 2.6 times the measured."}, "notes": ["BoltzTraP2 interpolated the bands from 625 irreducible k-points. The sums over the Fermi surface are at 300 K, without spin–orbit coupling. The plasma frequency is Drude's, unscreened. All electrons are taken to have one mean free path λ, which isn't calculated. Correlations that make electrons heavier are left out."], "structure": {"cell": {"a": 6.177, "c": 11.105}, "sites": [["Mg", "4c", 0, 0, 0], ["Rh", "4a", 0, 0, 0.25], ["Ge", "16l", 0.1473, 0.6473, 0.147]], "relaxed_in": "r²SCAN", "starting_structure": "a calculated one from the Alexandria database"}, "values": {"plasma_frequency_eV": 3.71, "rms_fermi_velocity_1e5_m_per_s": 5.26, "resistivity_times_mean_free_path_1e-16_ohm_m2": 20.5, "lowest_plasma_frequency_eV": 3.07, "highest_plasma_frequency_eV": 4.75, "resistivity_times_mean_free_path_along_best_axis_1e-16_ohm_m2": 13.4, "resistivity_times_mean_free_path_along_worst_axis_1e-16_ohm_m2": 27.7}, "ground_state": {"method": "r²SCAN", "program": "dft", "energy_above_hull_meV_per_atom": 161, "magnetic_order": "none"}, "notes_on_the_results": {"notes": ["The plasma frequency is 3.07 eV in the ab plane and 4.75 along c, with a root mean square of 3.71. On their own k-mesh, these sums have 0.34 states per eV and atom at the Fermi level.", "The resistivity times λ is 27.7 × 10⁻¹⁶ Ω m² in the ab plane and 13.4 along c, with a harmonic mean of 20.5."]}, "run_times": {"this_property": ["r²SCAN single point with band energies (12 atoms, 200 k-points, bands at 50 k-points): 19 s on 4 vCPUs (AMD EPYC).", "r²SCAN single point with band energies, 6 runs (12 atoms, 200 k-points): from 6 s (bands at 100 k-points) to 22 s (bands at 625 k-points) on 16 vCPUs (AMD EPYC), summing to 1.7 min.", "BoltzTraP2, band interpolation and Boltzmann transport, 4 runs (12 atoms): from 7 s (8 bands, 50 irreducible k-points) to 11 s (8 bands, 625 irreducible k-points) on 4 vCPUs (AMD EPYC), summing to 34 s.", "Together these used 30 vCPU-minutes."]}}